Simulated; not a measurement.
{"formula": "BaFe2P2", "space_group": "I4/mmm", "property": "vacancy", "of": {"defect": "P vacancy", "charge": 0}, "method": {"name": "r²SCAN supercell, relaxed in a fixed cell", "program": "dft", "known_error": "In 25 pure metals the vacancy's energy was 0.3 eV from the measured one on average and up to 1.1 eV off; no alloy or metallic compound was checked, and of magnetic compounds only two oxides, whose O vacancies were 0.3 and 0.9 eV too high."}, "notes": ["It is in an antiferromagnetic supercell of 60 atoms that repeats every 10.8 Å.", "In the compound the chemical potential of P is at most its element's, and wherever it is lower, the vacancy costs less by as much.", "The remaining notes are on the crystal's structure and ground state.", "In square sheets of Fe in tetrahedra, r²SCAN gives moments that are too large, and often a gap. Real crystals with such sheets are mostly metals, with smaller moments or, as in FeSe and LiFeAs, no magnetic order.", "r²SCAN can give a metal moments that are too large, or that the real one lacks, and can choose the wrong order."], "caution": "The crystal's structure or ground state is in some doubt; see the notes after the results.", "structure": {"cell": {"a": 3.899, "c": 12.69}, "sites": [["Ba", "2a", 0, 0, 0], ["Fe", "4d", 0, 0.5, 0.25], ["P", "4e", 0, 0, 0.3472]], "relaxed_in": "r²SCAN", "starting_structure": "a measured one from the Crystallography Open Database"}, "values": {"formation_energy_with_its_atom_put_in_its_element_eV": 3.76, "the_same_with_no_atom_moved_eV": 3.86, "element_as": "black P (space group Cmce; measured enthalpies usually start from red P or else from white P, which lies higher)", "change_of_net_moment_muB": 0.0}, "ground_state": {"method": "r²SCAN", "program": "dft", "energy_above_hull_meV_per_atom": 0, "magnetic_order": "antiferromagnetic"}, "notes_on_the_results": {"notes": ["Relaxing moves the nearest atoms: 4 Fe by 0.06 Å inwards.", "A learned potential (PET-OMat) gave DFT its first guess, and found no other low minimum by pushing the atoms around this vacancy.", "The remaining notes are on the crystal's structure and ground state.", "Its volume ends 5% larger than in the measured structure from which it began, which is beyond the usual error.", "In its magnetic order, a distortion strains the crystal by up to 1.8%, which is averaged out in the structure that is given."]}, "run_times": {"this_property": ["The learned potential PET-OMat, relaxations of a supercell with a vacancy (59 atoms, 1 defect position): 38 s on 16 vCPUs (AMD EPYC).", "r²SCAN relaxation in a fixed cell, 2 runs (16 k-points, spin-polarised): 78 s (60 atoms, 4 steps) and 92 s (59 atoms, 5 steps) on 16 vCPUs (AMD EPYC).", "r²SCAN single point, 3 runs (spin-polarised): from 57 s (59 atoms, 16 k-points) to 6.9 min (59 atoms, 144 k-points) on 16 vCPUs (AMD EPYC), summing to 9.1 min.", "r²SCAN single point (10 atoms, 96 k-points, spin-polarised): 11 s on 4 vCPUs (AMD EPYC).", "Together these used 3.4 vCPU-hours.", "Its runs, timed or not, include those on the perfect crystal, but not any shared ones behind its element's energy."]}}